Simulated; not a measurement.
{"formula": "InTe", "space_group": "Fm-3m", "property": "surface energy and work function", "of": {"face": "(1 1 0)", "termination": "InTe, with InTe at 2.19 Å beneath it as cut"}, "method": {"name": "r²SCAN+rVV10 on a slab", "program": "dft", "known_error": "In our r²SCAN tests, work functions were 0.2 eV too low on average and up to 0.7 (37 faces of 16 crystals), and five elements' mean surface energies within 21% of measurement; compounds' are untested."}, "notes": ["The surface stress is rough: in our test on one face of a metal, it went from 0.8 to 1.9 N/m with the mesh and the thickness.", "The cut breaks 14.8 In–Te (3.10 Å) bonds per nm², for the two new faces together.", "The slab is bare and stoichiometric. A learned potential (PET-OMat) chose its cut and starting positions, from which r²SCAN+rVV10 relaxed it. A reconstruction may have been missed, and no other thickness was tried.", "The values leave out spin–orbit coupling.", "The remaining notes are on the crystal's structure and ground state.", "The measured crystal that matches it was made under high pressure, and may be only metastable at normal pressure.", "A real form can lie above another if it is made at high pressure or temperature. DFT can also misrank two forms, as r²SCAN puts rutile above anatase, and hcp Co above bcc."], "caution": "The crystal's structure or ground state is in some doubt; see the notes after the results.", "structure": {"cell": {"a": 6.19}, "sites": [["In", "4a", 0, 0, 0], ["Te", "4b", 0.5, 0.5, 0.5]], "relaxed_in": "r²SCAN+rVV10", "starting_structure": "a measured one from the Crystallography Open Database", "slab": {"atoms": 14, "thickness_A": 15.3, "surface_cell": {"a": 4.38, "b": 6.19, "gamma": 90.0}}}, "values": {"surface_energy_J_per_m2": 0.47, "work_function_eV": 4.42, "tensile_surface_stress_averaged_over_directions_N_per_m": 0.8, "outer_atoms_move_out_from_slab_middle_A": {"In": -0.13, "Te": 0.04}}, "ground_state": {"method": "r²SCAN+rVV10", "program": "dft", "energy_above_hull_meV_per_atom": 48, "magnetic_order": "none"}, "notes_on_the_results": {"notes": ["Another cut of this face gives 0.48 J/m².", "The remaining notes are on the crystal's structure and ground state.", "The crystal lies 48 meV per atom above another structure of this formula, one built by analogy with a form of InSe, in space group R3m."]}, "run_times": {"this_property": ["The learned potential PET-OMat, first guess at the structure, which DFT may not use (2 atoms): 9 s on 4 vCPUs (Intel Xeon).", "The learned potential PET-OMat, screening and relaxations of candidate slabs, 3 runs (at most 112 atoms): from 26 s (1 face) to 2.3 min (8 faces) on 16 vCPUs (AMD EPYC), summing to 3.2 min.", "r²SCAN+rVV10 relaxation in a fixed cell, 5 runs (cell with vacuum): from 28 s (10 atoms, 81 k-points, 3 steps) to 3.5 min (28 atoms, 30 k-points, 4 steps) on 16 vCPUs, summing to 7.1 min.", "r²SCAN+rVV10 single point, 7 runs: from 20 s (2 atoms, 3,211 k-points) to 52 s (4 atoms, 1,976 k-points) on 4 vCPUs (AMD EPYC), summing to 3.4 min.", "r²SCAN+rVV10 single point, 3 runs (cell with vacuum): from 14 s (14 atoms, 117 k-points) to 1.9 min (28 atoms, 63 k-points) on 16 vCPUs (AMD EPYC), summing to 2.8 min.", "Together these used 3.7 vCPU-hours.", "These runs were for 5 cuts of its faces together."]}}